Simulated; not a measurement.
{"formula": "ScHf2Zn3", "space_group": "P4/mmm", "property": "plasma frequency and Fermi velocity", "method": {"name": "r²SCAN", "program": "The DFT code and BoltzTraP2 26.3.1", "known_error": "In our tests on 28 metals, its plasma frequencies missed the measured ones by 13% in the median and were mostly too high, most of all in the magnets Fe and FeSn, at 1.7 and 2.6 times the measured."}, "notes": ["BoltzTraP2 interpolated the bands from 1125 irreducible k-points. The sums over the Fermi surface are at 300 K, without spin–orbit coupling. The plasma frequency is Drude's, unscreened. All electrons are taken to have one mean free path λ, which isn't calculated. Correlations that make electrons heavier are left out."], "structure": {"cell": {"a": 3.277, "c": 9.983}, "sites": [["Sc", "1a", 0, 0, 0], ["Hf", "2g", 0, 0, 0.3341], ["Zn", "1d", 0.5, 0.5, 0.5], ["Zn", "2h", 0.5, 0.5, 0.1679]], "relaxed_in": "r²SCAN", "starting_structure": "a calculated one from the Alexandria database"}, "values": {"plasma_frequency_eV": 3.18, "rms_fermi_velocity_1e5_m_per_s": 3.32, "resistivity_times_mean_free_path_1e-16_ohm_m2": 18.2, "lowest_plasma_frequency_eV": 2.75, "highest_plasma_frequency_eV": 3.37, "resistivity_times_mean_free_path_along_best_axis_1e-16_ohm_m2": 16.7, "resistivity_times_mean_free_path_along_worst_axis_1e-16_ohm_m2": 22.2}, "ground_state": {"method": "r²SCAN", "program": "dft", "energy_above_hull_meV_per_atom": 21, "magnetic_order": "none"}, "notes_on_the_results": {"notes": ["The plasma frequency is 3.37 eV in the ab plane and 2.75 along c, with a root mean square of 3.18. On their own k-mesh, these sums have 0.63 states per eV and atom at the Fermi level.", "The resistivity times λ is 16.7 × 10⁻¹⁶ Ω m² in the ab plane and 22.2 along c, with a harmonic mean of 18.2."]}, "run_times": {"this_property": ["r²SCAN single point with band energies, 5 runs (6 atoms, 392 k-points): from 12 s (bands at 84 k-points) to 22 s (bands at 320 k-points) on 4 vCPUs (AMD EPYC), summing to 93 s.", "r²SCAN single point with band energies, 2 runs (6 atoms, 392 k-points): 9 s (bands at 462 k-points) and 12 s (bands at 1,125 k-points) on 16 vCPUs (AMD EPYC).", "BoltzTraP2, band interpolation and Boltzmann transport, 4 runs (6 atoms, 5 bands): from 3 s (84 irreducible k-points) to 11 s (1,125 irreducible k-points) on 4 vCPUs (Intel Xeon), summing to 26 s.", "Together these used 14 vCPU-minutes."]}}